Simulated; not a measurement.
{"formula": "Mn5OF11", "space_group": "P1", "property": "band gap", "method": {"name": "HSE06, without phonons or spin–orbit coupling", "program": "dft", "known_error": "In our tests on 44 magnetic insulators of 3d metals, HSE06 missed the measured gap, mostly an edge of absorption, by 0.7 eV on average, and was usually too wide."}, "notes": ["The least direct gap is taken within one spin.", "HSE06's band edges were sought on its k-mesh, at points where the ground state's bands lie at or near their edges, and where its own levels pointed to a narrower gap. So a place that symmetry doesn't fix is usually taken from those bands, and is only rough.", "HSE06 can hold up moments and open a false gap in a compound that is really a metal, as many with one d electron or a mixed valence are.", "Coordinates of k are in the reciprocal axes of the conventional cell.", "The remaining notes are on the crystal's structure and ground state.", "r²SCAN+U can choose the wrong magnetic order, or give one to a crystal that really has none."], "caution": "The crystal's structure or ground state is in some doubt; see the notes after the results.", "values": {"band_gap_eV": 1.46, "gap_type": "indirect", "valence_top_at": "zone-boundary point k = (0, 0, 0.5)", "conduction_bottom_at": "zone-boundary point k = (0.5, 0.5, 0.5)", "least_direct_gap_eV": 1.61, "least_direct_gap_at": "near k = (0.38, 0.32, 0.54)", "sizes_of_the_largest_moments_within_atomic_spheres_μB": {"Mn": 4.11, "F": 0.11}}, "structure": {"cell": {"a": 5.164, "b": 5.654, "c": 9.127, "alpha": 73.03, "beta": 89.53, "gamma": 64.33}, "sites": [["Mn", "1a", 0, 0, 0], ["Mn", "1a", -0.0021, 0.9557, 0.3659], ["Mn", "1a", 0.2903, 0.4325, 0.0861], ["Mn", "1a", 0.5174, 0.9143, 0.8202], ["Mn", "1a", 0.7289, 0.4563, 0.5807], ["O", "1a", 0.3752, 0.7366, 0.0128], ["F", "1a", -0.0192, 0.7602, 0.1903], ["F", "1a", 0.0573, 0.1987, 0.8057], ["F", "1a", 0.1046, 0.1922, 0.1423], ["F", "1a", 0.4184, 0.7095, 0.3999], ["F", "1a", 0.5067, 0.662, 0.7049], ["F", "1a", 0.5837, 0.1876, 0.9572], ["F", "1a", 0.5857, 0.1923, 0.6507], ["F", "1a", 0.5841, 0.2267, 0.2551], ["F", "1a", 0.9129, 0.684, 0.5366], ["F", "1a", 0.9516, 0.6728, 0.9218], ["F", "1a", 0.9838, 0.2261, 0.479]], "relaxed_in": "r²SCAN+U (U = 1.7 eV on Mn)", "starting_structure": "a calculated one from the Materials Project"}, "ground_state": {"method": "r²SCAN+U", "program": "dft", "energy_above_hull_meV_per_atom": 63, "band_gap_eV": 0.47, "magnetic_order": "ferromagnetic", "kind_of_order_is_decided_in_this_method": false}, "notes_on_the_results": {"notes": ["Both edges belong to the majority spin.", "The remaining notes are on the crystal's structure and ground state.", "Learned potentials relaxed some other structures of this formula and put them higher, and DFT didn't calculate them, so one may still be lower.", "The magnetic order is undecided, since the lowest states are too close to rank with confidence."]}, "run_times": {"this_property": ["HSE06 single point with band energies (17 atoms, 32 k-points, bands at 1 k-point, spin-polarised): 57 s on 16 vCPUs (AMD EPYC)."]}}